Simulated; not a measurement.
{"formula": "La2AgAuGe2", "space_group": "P3m1", "property": "electron–phonon coupling and superconductivity", "method": {"name": "An attempt at harmonic phonons and their coupling to the electrons by linear response in PBEsol, with spin–orbit coupling, and then at the isotropic Eliashberg equations, with an assumed μ* of 0.13, the conventional value (arXiv:cond-mat/9604124), which we take at the phonons' root mean square energy", "program": "dft"}, "notes": ["The DFT code relaxed the crystal again in PBEsol, where its volume is 4.1% smaller and its cell's proportions change by 3%. Linear response gave its harmonic phonons and their coupling to the electrons, with spin–orbit coupling, on a mesh that stands for a supercell 11 Å wide. The electrons' smearing of 0.4 eV, with which the phonons were calculated, can hide a weak charge-density wave. For the sums over the Fermi surface, the phonons and their coupling were interpolated onto a much denser mesh.", "The second relaxation has no spin–orbit coupling.", "It's in PBEsol since we don't run r²SCAN's linear response with spin–orbit coupling."], "caution": "Some of these results are doubtful; see the notes after them.", "structure": {"cell": {"a": 4.524, "c": 8.123}, "sites": [["La", "1a", 0, 0, 0], ["La", "1a", 0, 0, 0.4976], ["Ag", "1b", "1/3", "2/3", 0.7378], ["Au", "1c", "2/3", "1/3", 0.238], ["Ge", "1b", "1/3", "2/3", 0.2759], ["Ge", "1c", "2/3", "1/3", 0.7729]], "relaxed_in": "r²SCAN", "starting_structure": "a calculated one from the Open Quantum Materials Database"}, "values": {"electron_phonon_coupling_lambda": null, "superconducting_temperature_K": null}, "ground_state": {"method": "r²SCAN", "program": "dft", "energy_above_hull_meV_per_atom": 2, "magnetic_order": "none"}, "notes_on_the_results": {"notes": ["No value is given. It is a semimetal or a poor metal, with a plasma energy of 0.8 eV in PBEsol, whose few carriers depend too much on the functional and the mesh.", "The run's numbers follow all the same. They may be far off.", "Coupling: λ = 0.14, with 0.12 states per eV per atom at PBEsol's Fermi level. The phonons that couple have a logarithmic mean of 9.7 meV and a root mean square of 11.6 meV, so λ⟨ω²⟩ = 18 meV². That product goes inversely as the mass of the atoms that move, so it weighs light atoms most, and compares the strength of scattering only between crystals of like masses. The highest phonon is 25.7 meV.", "Phonons under 9.7 meV give half of λ. By wavevector, the 10% of the zone that couples most strongly gives half. The three lowest of the 18 branches give 31%. By the atoms that move, La gives 0.05, Ag gives 0.02, Au gives 0.03 and Ge gives 0.03.", "Transition: the isotropic Eliashberg equations give none down to 0.1 K with an assumed repulsion of μ* = 0.13, or even 0.10.", "The coupling makes the electrons 1 + λ = 1.14 times as heavy, and with that their heat capacity over the temperature is γ = 1.88 mJ/(mol K²) per formula unit. The bands alone give a plasma energy of E = 0.8 eV and a Fermi speed of v = 0.23 × 10⁶ m/s, in the mean over directions. With no isotropic transition, no gap, penetration depth or coherence length is given.", "With an eighth of the points on the mesh for the Fermi surface, λ comes out 1% higher. The density of states on the mesh for the Fermi surface is 7% above the converged one, so λ is probably about as much too high. The figure that is given for the states at the Fermi level is the converged one, and not the mesh's. The phonons' own mesh wasn't refined. The phonons were calculated directly at none of the wavevectors that would double the primitive cell, so an instability there could be missed."], "on_the_method": {"known_error": "In our tests on 11 heavy superconductors it gave 0.4 to 3.4 times the measured transition temperatures, and typically 0.8 times. Those runs had passed the checks that this one failed."}}, "run_times": {"this_property": ["PBEsol single point, 2 runs (6 atoms): 8 s (75 k-points) and 28 s (847 k-points) on 4 vCPUs (Intel Xeon).", "PBEsol relaxation (6 atoms, 320 k-points, 6 steps): 25 s on 4 vCPUs (Intel Xeon).", "PBEsol+SOC DFPT electron–phonon coupling with its ground state, Boltzmann resistivity and Eliashberg equations (6 atoms, 243 k-points, 9-point q-mesh, 4,608-point fine k- and q-mesh): 2.3 h on 60 vCPUs (Intel Xeon).", "Together these used 137 vCPU-hours."]}}